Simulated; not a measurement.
{"formula": "ZnS", "space_group": "P3m1", "property": "thermal expansion", "method": {"name": "the quasi-harmonic approximation to first order (Grüneisen's relation), by finite displacements in r²SCAN", "program": "The DFT code for the forces and stresses, with our own scripts for the phonons and their sums", "known_error": "In our test of r²SCAN on 31 insulators without moments, mostly simple and all bonded in three dimensions, the mean coefficient near 300 K was typically 9% from the measured one, and nine in ten were within 20%, while the seven whose axes were compared, all uniaxial, were typically 1 × 10⁻⁶/K off along an axis and 4 at worst, which a crystal that expands more may exceed."}, "notes": ["The phonons are frozen waves at 2 special wavevectors, in supercells of up to 64 atoms, with the crystal pulled and pushed by up to 0.8%.", "The modes and the stiffness are kept as at 0 K, so above 300 K a real crystal's coefficient usually rises further than these do.", "The full quasi-harmonic approximation, which lets the crystal soften as it swells and here, as a simplification, takes each frequency as a straight line in the strain, tends to overshoot in insulators.", "The listed modes are at the volume of 0 K, and their Grüneisen parameters are for pressure from all sides. A single mode's is less sure than a group's, above all at a low frequency.", "Left out are defects, melting and other changes of phase, and any anharmonicity beyond the modes' shift with strain.", "A mean coefficient is over the directions, and at one temperature unless a range is named. The bulk moduli are Reuss's bound. Those at 0 and 300 K are the static lattice's at those temperatures' volumes, so they have only the softening that comes from swelling. The modes are grouped by frequency, and their Grüneisen parameters are weighted by heat capacity. Those, the thermal pressures and any compliances are at the volume of 0 K with zero-point motion, and the mean coefficient is the thermal pressure over three times the modulus there.", "Wavevectors q are in the reciprocal axes of the conventional cell.", "The remaining notes are on the crystal's structure and ground state.", "The gap in r²SCAN is typically 20 to 30% too narrow, by our tests."], "caution": "Some of these results are doubtful; see the notes after them.", "structure": {"cell": {"a": 3.809, "c": 24.933}, "sites": [["Zn", "1a", 0, 0, 0], ["Zn", "1a", 0, 0, 0.2502], ["Zn", "1a", 0, 0, 0.5004], ["Zn", "1b", "1/3", "2/3", 0.125], ["Zn", "1b", "1/3", "2/3", 0.3754], ["Zn", "1b", "1/3", "2/3", 0.7502], ["Zn", "1c", "2/3", "1/3", 0.6252], ["Zn", "1c", "2/3", "1/3", 0.8752], ["S", "1a", 0, 0, 0.0936], ["S", "1a", 0, 0, 0.3439], ["S", "1a", 0, 0, 0.594], ["S", "1b", "1/3", "2/3", 0.2187], ["S", "1b", "1/3", "2/3", 0.4691], ["S", "1b", "1/3", "2/3", 0.8439], ["S", "1c", "2/3", "1/3", 0.7188], ["S", "1c", "2/3", "1/3", 0.9688]], "relaxed_in": "r²SCAN", "starting_structure": "a calculated one from the Materials Project"}, "values": {"mean_linear_expansion_at_300_K_1e-6_per_K": 7.4, "expansion_by_axis_at_300_K_1e-6_per_K": {"a": 7.6, "b": 7.6, "c": 7.0}, "thermal_pressure_by_axis_at_300_K_MPa_per_K": {"a": 1.7, "b": 1.7, "c": 1.7}, "compliances_at_0_K_per_TPa": {"S11 + S12": 6.28, "S13": -1.88, "S33": 7.95}, "mean_linear_expansion_by_temperature_1e-6_per_K": {"100 K": null, "200 K": 6.1, "300 K": 7.4, "400 K": 7.9, "500 K": 8.2, "700 K": 8.4, "1000 K": 8.5, "1300 K": 8.6}, "mean_linear_expansion_from_300_to_1000_K_1e-6_per_K": 8.3, "fully_quasi_harmonic_expansion_at_300_K_1e-6_per_K": 7.6, "mean_gruneisen_parameter_at_300_K": 0.9, "mean_frequency_by_third_of_the_modes_cm-1": {"lowest": 93, "middle": 229, "highest": 318}, "gruneisen_parameter_by_third_of_the_modes": {"lowest": -0.1, "middle": 1.4, "highest": 1.5}, "part_of_mean_expansion_by_third_of_the_modes_1e-6_per_K": {"lowest": -0.2, "middle": 3.9, "highest": 3.7}, "thermal_pressure_at_300_K_MPa_per_K": 1.7, "zero_point_swelling_percent_of_volume": 0.53, "volume_at_300_K_Å3_per_atom": 19.75, "density_at_300_K_g_per_cm3": 4.1, "static_bulk_modulus_GPa": 78, "bulk_modulus_at_0_K_GPa": 77, "bulk_modulus_at_300_K_GPa": 76, "heat_capacity_at_constant_pressure_at_300_K_J_per_K_mol_atoms": 22.7, "specific_heat_at_300_K_J_per_g_K": 0.465, "calculated_wavevectors": [{"at": "q = (1/4, 0, 0)", "percent_of_zone": 50.0, "modes_as_cm-1_and_gruneisen_parameter": [[57, -0.6], [61, -0.3], [66, -0.5], [66, -0.4], [70, -0.2], [72, -0.1], [79, -0.4], [79, -0.4], [86, -0.5], [86, -0.5], [88, -0.6], [92, 0.1], [93, 0.2], [110, 0.4], [111, 0.4], [116, 0.5], [127, 1.0], [141, 1.1], [141, 1.1], [162, 1.1], [162, 1.1], [179, 1.15], [180, 1.14], [187, 1.16], [278, 1.86], [279, 1.81], [281, 1.81], [281, 1.81], [284, 1.82], [285, 1.81], [286, 1.8], [286, 1.8], [290, 1.79], [294, 1.79], [295, 1.79], [296, 1.72], [296, 1.72], [303, 1.53], [304, 1.51], [305, 1.42], [332, 1.35], [332, 1.32], [333, 1.29], [334, 1.32], [335, 1.38], [336, 1.19], [337, 1.26], [338, 1.2]]}, {"at": "q = (1/4, 1/4, 0)", "percent_of_zone": 50.0, "modes_as_cm-1_and_gruneisen_parameter": [[81, -0.5], [85, -0.4], [86, -0.4], [87, -0.5], [91, -0.1], [99, 0.0], [101, 0.1], [102, 0.2], [106, 0.3], [107, 0.3], [111, 0.3], [111, 0.2], [112, 0.2], [112, 0.2], [116, 0.2], [120, 0.2], [167, 1.1], [175, 1.09], [178, 1.08], [188, 1.13], [188, 1.09], [188, 1.21], [190, 1.16], [191, 1.16], [288, 1.82], [289, 1.81], [290, 1.79], [292, 1.69], [294, 1.76], [296, 1.58], [300, 1.56], [301, 1.46], [303, 1.52], [303, 1.56], [304, 1.6], [305, 1.61], [309, 1.55], [310, 1.62], [312, 1.59], [312, 1.61], [326, 1.52], [328, 1.44], [329, 1.48], [332, 1.45], [333, 1.49], [334, 1.44], [334, 1.45], [335, 1.41]]}]}, "measured": ["Measured on ZnS (phase not stated): Grüneisen parameter 0.76 (298 K).", "Measured on ZnS (phase not stated): Grüneisen parameter 0.63 (298 K).", "Measured on ZnS (sphalerite, F-43m): bulk modulus 77.1 GPa (298 K, adiabatic).", "Measured on ZnS (β, F-43m): bulk modulus 76.6 GPa.", "Measured on ZnS (sphalerite, F-43m): bulk modulus 77.1 GPa (298 K, adiabatic, from single-crystal constants).", "Measured on ZnS (hexagonal, P63mc): density 3980 kg/m³, or 3.98 g/cm³ (298 K).", "Measured on ZnS (wurtzite 2H, P63mc): density 4.09 g/cm³ (X-ray density).", "Measured on ZnS (β, hexagonal 6mm, P63mc): density 4.1 g/cm³ (single crystal).", "Measured on ZnS (phase not stated): heat capacity 46.1 J/(mol K) (298 K).", "Measured on ZnS (phase not stated): heat capacity 45.6 J/(mol K).", "Measured on ZnS (phase not stated): heat capacity 46.8 J/(mol K) (294 K).", "Measured on ZnS (cubic, F-43m): linear thermal expansion coefficient 6.8 10⁻⁶/K (300 K).", "Measured on ZnS (hexagonal, P63mc): linear thermal expansion coefficient 6.5 10⁻⁶/K (in the basal plane).", "Measured on ZnS (hexagonal, P63mc): linear thermal expansion coefficient 4.6 10⁻⁶/K (along c).", "Measured on ZnS (zinc blende, F-43m): linear thermal expansion coefficient 6.6 10⁻⁶/K (298 K).", "Measured on ZnS (P63mc): linear thermal expansion coefficient 6.54 10⁻⁶/K (in the basal plane, 300 K, handbook value).", "Measured on ZnS (phase not stated): linear thermal expansion coefficient 6.6 10⁻⁶/K (273 K, CVD).", "Measured on ZnS (16-layer polytype, P63mc): volume 19.78 Å³/atom (diffraction).", "Measured on ZnS (10-layer polytype, P63mc): volume 19.76 Å³/atom (diffraction)."], "ground_state": {"method": "r²SCAN", "program": "dft", "energy_above_hull_meV_per_atom": 0, "magnetic_order": "none"}, "notes_on_the_results": {"notes": ["As a check, a set that samples the zone more coarsely (2 special wavevectors, in supercells of up to 32 atoms) gives a mean coefficient of 6.3 × 10⁻⁶/K and a mean Grüneisen parameter of 0.77, both at 300 K. Along an axis the two sets' coefficients differ by up to 1.5 × 10⁻⁶/K. Both sets were chosen by the learned potentials PET-OMAD and PET-MAD, which give 6.3 and 6.9 × 10⁻⁶/K for the mean coefficient at 300 K, on structures that the potentials relaxed and DFT didn't.", "At 100 K these wavevectors give a mean coefficient of 2.6 × 10⁻⁶/K, which may be far off and isn't counted as a result, since they stand poorly for the lowest modes.", "In the coarser set of wavevectors, the Grüneisen parameters of the groups of modes differ by up to 0.34, and their mean frequencies by up to 15%.", "Modes with a negative Grüneisen parameter cancel 7% of what the rest adds to the mean coefficient. In the coarser set that share is 19%.", "In DFT the crystal has no imaginary mode at the wavevectors that were calculated for these numbers, near the volume that zero-point motion gives it. It is stable throughout the zone in the learned potentials PET-OMAD, PET-MAD and PET-OMat, on structures that the potentials relaxed and DFT didn't.", "A separate calculation of its harmonic spectrum, by frozen waves, found no imaginary mode at its own wavevectors."]}, "run_times": {"this_property": ["The learned potential PET-OMAD, relaxation, and quasi-harmonic phonons in supercells (16-atom unit cell): 3.1 min on 4 vCPUs (AMD EPYC).", "The learned potential PET-MAD, relaxation, and quasi-harmonic phonons in supercells (16-atom unit cell): 4.4 min on 4 vCPUs (AMD EPYC).", "The learned potential PET-OMat, relaxation, and quasi-harmonic phonons in supercells (16-atom unit cell): 3.3 min on 4 vCPUs (AMD EPYC).", "r²SCAN single point, 40 runs (16 atoms, 144 k-points): 11 to 33 s each on 4 vCPUs, summing to 12 min.", "r²SCAN single point, 416 runs: from 7 s (32 atoms, 24 k-points) to 2.2 min (64 atoms, 12 k-points) on 16 vCPUs, summing to 2.9 h.", "Together these used 48 vCPU-hours."]}}